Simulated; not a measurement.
{"formula": "KTl2VCl5", "space_group": "Immm", "property": "refractive index and optical absorption", "method": {"name": "r²SCAN+U+rVV10 by independent particles, moved to HSE06's gap, without excitons, local fields, phonons or spin–orbit coupling", "program": "dft", "known_error": "We have no test on magnets, and in our tests on 54 other crystals with direct gaps over 1.2 eV, it missed the refractive index measured below the gap by 3% on average."}, "notes": ["In a magnet one shift for all transitions is crude, and those within an ion's own shell, which colour many such crystals, are missing. If p, d or f levels of Tl form a band edge, spin–orbit coupling mixes them, which can brighten a weak or forbidden transition, though not one that parity forbids, and can shrink the spread between polarisations.", "Spin–orbit coupling, which is left out, narrows the band gap by an estimated 0.23 eV, and may move the onsets by as much.", "The onsets share the error of HSE06's gap. In our tests on 44 magnetic insulators of 3d metals, HSE06 missed the measured gap, mostly an edge of absorption, by 0.7 eV on average, and was usually too wide.", "The remaining notes are on the crystal's structure and ground state.", "In our tests on five chlorides and bromides, the gap in r²SCAN with a U was up to 1.5 eV too narrow.", "With spin–orbit coupling a gap in r²SCAN+U+rVV10 is usually too narrow, so it needn't be nearer the real one than the gap without.", "r²SCAN+U+rVV10 can choose the wrong magnetic order, or give one to a crystal that really has none."], "values": {"refractive_index_at_long_wavelengths": 1.88, "electronic_permittivity": 3.53, "refractive_index_at_589_nm": 1.93, "refractive_index_at_589_nm_by_polarisation": {"along a": 1.92, "along b": 1.89, "along c": 1.98}, "birefringence_at_long_wavelengths": 0.074, "birefringence_at_589_nm": 0.087, "abbe_number": 24, "onset_of_direct_absorption_at_1_per_μm_eV": 3.52, "onset_above_band_gap_eV": 0.12, "onset_of_direct_absorption_at_10_per_μm_eV": 5.52, "direct_absorption_at_589_nm_per_μm": 0, "efficiency_of_an_ideal_solar_cell_0.5_μm_thick_by_direct_absorption_percent": 1.2}, "structure": {"cell": {"a": 4.811, "b": 7.093, "c": 15.078}, "sites": [["K", "2a", 0, 0, 0], ["Tl", "4j", 0.5, 0, 0.2941], ["V", "2c", 0.5, 0.5, 0], ["Cl", "2d", 0.5, 0, 0.5], ["Cl", "8l", 0, 0.2486, 0.3824]], "relaxed_in": "r²SCAN+U+rVV10 (U = 1 eV on V)", "starting_structure": "a calculated one from the Alexandria database"}, "ground_state": {"method": "r²SCAN+U+rVV10", "program": "dft", "energy_above_hull_meV_per_atom": 46, "magnetic_order": "antiferromagnetic"}, "notes_on_the_results": {"notes": ["Every transition is moved up by 0.80 eV, which makes the least direct gap 3.44 eV, as in HSE06. The band gap in HSE06 is 3.40 eV, and without phonons nothing is absorbed between the two.", "The transition across r²SCAN+U+rVV10's least direct gap is forbidden or nearly so: its Kane energy 2|p|²/m is under 0.01 eV. The first transition at that point whose mean Kane energy is 1 eV or more lies 2.39 eV higher.", "Some polarisation reaches 1 per μm at 3.50 eV, and at 3.59 eV all of them do, a spread of 0.09 eV. By axis, it is first reached at 3.50 eV along a, 3.59 eV along b and 3.54 eV along c.", "Up to 10 eV, the mean ε₂, smoothed by 0.1 eV, has peaks of 0.54 at 3.8 eV and 5.8 at 7.3 eV."]}, "run_times": {"this_property": ["HSE06 single point with band energies (18 atoms, 15 k-points, bands at 7 k-points, spin-polarised): 53 s on 16 vCPUs (Intel Xeon).", "r²SCAN+U+rVV10 single point with independent-particle optics (18 atoms, 120 k-points, 60-point k-mesh for the optics, 184 bands, k·p interpolation between the k-points, spin-polarised): 94 s on 16 vCPUs (Intel Xeon).", "r²SCAN+U+rVV10 single point with independent-particle optics (18 atoms, 120 k-points, 1 k-point for the optics, 49 empty bands, spin-polarised): 67 s on 16 vCPUs (Intel Xeon).", "Together these used 57 vCPU-minutes."]}}